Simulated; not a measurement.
{"formula": "SrCaZr2O6", "space_group": "Cmmm", "property": "orbital make-up of the electronic states", "method": {"name": "r²SCAN, with Löwdin's projections of the states", "program": "our DFT code", "known_error": "In our tests on 61 crystals, our DFT code and VASP agreed within 0.05 eV on a centre and 1 point on a share nine times in ten, but another choice of orbitals often changes a share by 10 to 60% of itself, and typically moves a centre by 0.1 eV, or by 0.3 for an early metal's d and 0.7 for a metal's p."}, "notes": ["Our DFT code projects the states on free atoms' orbitals, made orthogonal by Löwdin's method, and our own script averages over energy, so counts and shares are approximate.", "A shell's centre is the mean energy of the middle 80% of its filled states, over all its element's atoms, and its marks are the means around their 10% and 90% points. Its count includes its share of the bonds, so a formally empty shell has one too.", "What a shell has below the lowest energy that is counted, as in the 2s bands of N, O and F, is left out, so its count can be short.", "Energies are from the valence-band top, and states are counted down to −12 eV. A shell may have gaps between its marks, so its centre is a mean and needn't be a level. Weight in a distant band can pull a mark far out, and the centre too.", "The shares of the highest filled and the lowest empty state are means over any states that are degenerate with them. Those within 0.3 eV can differ, since a flatter band nearby can outweigh that state.", "The rest of the states lies in shells that aren't named, such as most elements' outer s, or in no orbital, as between the atoms. Most metals' empty p shells aren't projected on, so their neighbours' counts and shares take in part of that weight.", "The empty d shells of Sr and Ca are projected on for the shares, and not for the counts.", "The d shells of Sr and Ca are wide enough to take in part of the neighbours' states, so their weight in the filled states can be too high.", "The remaining notes are on the crystal's structure and ground state.", "The gap in r²SCAN is typically 20 to 30% too narrow, by our tests."], "values": {"filled_shells": {"Zr 4d": {"electrons_per_atom": 1.8, "centre_eV": -2.84, "lower_mark_eV": -3.7, "upper_mark_eV": -1.4}, "O 2p": {"electrons_per_atom": 5.1, "centre_eV": -1.73, "lower_mark_eV": -3.4, "upper_mark_eV": -0.4}}, "shares_within_0.3_eV_of_the_valence_band_top_percent": {"O 2p": 96, "Zr 4d": 1, "Ca 3d": 1, "Sr 4d": 1, "the rest": 2}, "shares_within_0.3_eV_of_the_conduction_band_bottom_percent": {"Zr 4d": 81, "Ca 3d": 9, "Sr 4d": 6, "O 2p": 3, "the rest": 1}, "shares_of_the_highest_filled_state_percent": {"O 2p": 99, "the rest": 1}, "shares_of_the_lowest_empty_state_percent": {"Zr 4d": 81, "Ca 3d": 17, "Sr 4d": 2}}, "structure": {"cell": {"a": 8.048, "b": 8.118, "c": 4.16}, "sites": [["Sr", "2a", 0, 0, 0], ["Ca", "2b", 0.5, 0, 0], ["Zr", "4f", 0.25, 0.25, 0.5], ["O", "4e", 0.25, 0.25, 0], ["O", "4h", 0.3187, 0, 0.5], ["O", "4j", 0, 0.1853, 0.5]], "relaxed_in": "r²SCAN", "starting_structure": "a calculated one from the Alexandria database"}, "ground_state": {"method": "r²SCAN", "program": "our DFT code", "energy_above_hull_meV_per_atom": 56, "magnetic_order": "none"}, "run_times": {"this_property": ["Our DFT code, r²SCAN single point with density of states, 2 runs (10 atoms, 150 k-points, 1,300-point k-mesh for the density of states): 13 to 15 s each on 16 vCPUs (AMD EPYC).", "Of these, the runs added for the analysis of the shells (methods run: r²SCAN) used 3.5 vCPU-minutes.", "Of these, the runs added for the analysis of the band edges (methods run: r²SCAN) used 4.0 vCPU-minutes.", "A calculation may also rest on runs that weren't added for it."]}}